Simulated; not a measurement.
{"formula": "Pd3PtIn2", "space_group": "Cmmm", "property": "plasma frequency and Fermi velocity", "method": {"name": "r²SCAN", "program": "The DFT code and BoltzTraP2 26.3.1", "known_error": "In our tests on 28 metals, its plasma frequencies missed the measured ones by 13% in the median and were mostly too high, most of all in the magnets Fe and FeSn, at 1.7 and 2.6 times the measured."}, "notes": ["BoltzTraP2 interpolated the bands from 336 irreducible k-points. The sums over the Fermi surface are at 300 K, without spin–orbit coupling. The plasma frequency is Drude's, unscreened. All electrons are taken to have one mean free path λ, which isn't calculated. Correlations that make electrons heavier are left out."], "structure": {"cell": {"a": 4.112, "b": 12.332, "c": 3.914}, "sites": [["Pd", "2a", 0, 0, 0], ["Pd", "4i", 0, 0.3304, 0], ["Pt", "2c", 0.5, 0, 0.5], ["In", "4j", 0, 0.1555, 0.5]], "relaxed_in": "r²SCAN", "starting_structure": "a calculated one from the Alexandria database"}, "values": {"plasma_frequency_eV": 4.8, "rms_fermi_velocity_1e5_m_per_s": 6.9, "resistivity_times_mean_free_path_1e-16_ohm_m2": 15.5, "lowest_plasma_frequency_eV": 4.15, "highest_plasma_frequency_eV": 5.7, "resistivity_times_mean_free_path_along_best_axis_1e-16_ohm_m2": 11.7, "resistivity_times_mean_free_path_along_worst_axis_1e-16_ohm_m2": 19.4}, "ground_state": {"method": "r²SCAN", "program": "dft", "energy_above_hull_meV_per_atom": 41, "magnetic_order": "none"}, "notes_on_the_results": {"notes": ["The plasma frequency is 5.70 eV along c, 4.40 along b and 4.15 along a, with a root mean square of 4.80. On their own k-mesh, these sums have 0.31 states per eV and atom at the Fermi level.", "The resistivity times λ is 11.7 × 10⁻¹⁶ Ω m² along c, 17.8 along b and 19.4 along a, with a harmonic mean of 15.5."]}, "run_times": {"this_property": ["r²SCAN single point with band energies (6 atoms, 480 k-points, bands at 136 k-points): 25 s on 4 vCPUs (AMD EPYC).", "r²SCAN single point with band energies, 2 runs (6 atoms, 480 k-points): 8 s (bands at 336 k-points) and 12 s (bands at 320 k-points) on 16 vCPUs (AMD EPYC).", "BoltzTraP2, band interpolation and Boltzmann transport, 2 runs (6 atoms, 4 bands): 6 s (136 irreducible k-points) and 8 s (336 irreducible k-points) on 4 vCPUs (AMD EPYC).", "Together these used 7.9 vCPU-minutes."]}}